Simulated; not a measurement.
{"formula": "Ba3SrRu2O9", "space_group": "P-3m1", "property": "Bader charges", "method": {"name": "r²SCAN, with Bader's analysis of the density", "program": "our DFT code", "known_error": "In our tests on over 100 crystals, our DFT code's and VASP's mean charges of an element differed by 0.01 e in the median, and by about 0.3 e at most, in perchlorates, where our DFT code's match a calculation with all the electrons."}, "notes": ["A Bader charge is not an oxidation state: in a salt it's usually smaller, and in an alloy it also counts how the atoms share the space.", "Our own script averages the atoms' charges, and gives any maximum of the density on a bond between two like atoms of a non-metal or metalloid to those atoms.", "The remaining notes are on the crystal's structure and ground state.", "r²SCAN can choose the wrong magnetic order, or give one to a crystal that really has none."], "caution": "The crystal's structure or ground state is in some doubt; see the notes after the results.", "values": {"mean_charges_e": {"Ba": 1.6, "Sr": 1.57, "Ru": 2.09, "O": -1.17}, "mean_basin_volumes_Å3": {"Ba": 22.9, "Sr": 14.6, "Ru": 9.8, "O": 13.1}}, "structure": {"cell": {"a": 5.868, "c": 7.411}, "sites": [["Ba", "1a", 0, 0, 0], ["Ba", "2d", "1/3", "2/3", 0.3112], ["Sr", "1b", 0, 0, 0.5], ["Ru", "2d", "1/3", "2/3", 0.8428], ["O", "3e", 0.5, 0, 0], ["O", "6i", 0.1813, 0.8187, 0.6985]], "relaxed_in": "r²SCAN", "starting_structure": "a calculated one from the Alexandria database"}, "ground_state": {"method": "r²SCAN", "program": "our DFT code", "energy_above_hull_meV_per_atom": 0, "magnetic_order": "antiferromagnetic"}, "notes_on_the_results": {"notes": ["The remaining notes are on the crystal's structure and ground state.", "Without a U, the gap in r²SCAN of a compound with moments on an open d shell can be several times too narrow.", "The ground state leaves out spin–orbit coupling, which is strong on Ru, and can change or remove the moments, and with them the order and any gap."]}, "run_times": {"this_property": ["Our DFT code, r²SCAN single point with Bader charges (15 atoms, 240 k-points, spin-polarised): 23 s on 16 vCPUs (AMD EPYC)."]}}